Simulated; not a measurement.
{"formula": "SrPd2In4", "space_group": "Pnma", "property": "orbital make-up of the electronic states", "method": {"name": "r²SCAN, with Löwdin's projections of the states", "program": "our DFT code", "known_error": "In our tests on 61 crystals, our DFT code and VASP agreed within 0.05 eV on a centre and 1 point on a share nine times in ten, but another choice of orbitals often changes a share by 10 to 60% of itself, and typically moves a centre by 0.1 eV, or by 0.3 for an early metal's d and 0.7 for a metal's p."}, "notes": ["Our DFT code projects the states on free atoms' orbitals, made orthogonal by Löwdin's method, and our own script averages over energy, so counts and shares are approximate.", "A shell's centre is the mean energy of the middle 80% of its filled states, over all its element's atoms, and its marks are the means around their 10% and 90% points. Its count includes its share of the bonds, so a formally empty shell has one too.", "Energies are from the Fermi level, and states are counted down to −12 eV, or −17 for In 5s and In 5p. A shell may have gaps between its marks, so its centre is a mean and needn't be a level. Weight in a distant band can pull a mark far out, and the centre too.", "Densities of states are of both spins, and are converged to about 5%, except beside narrow peaks and in dips. Those at the Fermi level are averaged over about 0.1 eV, so beside a steep edge they take in its tail.", "The rest of the states lies in shells that aren't named, such as most elements' outer s, or in no orbital, as between the atoms. Most metals' empty p shells aren't projected on, so their neighbours' counts and shares take in part of that weight.", "The empty d shell of Sr is projected on for the shares, and not for the counts.", "The d shell of Sr is wide enough to take in part of the neighbours' states, so its weight at the Fermi level can be too high.", "These states are calculated without spin–orbit coupling, which would split In 5p."], "values": {"filled_shells": {"Pd 4d": {"electrons_per_atom": 9.4, "centre_eV": -3.12, "lower_mark_eV": -4.3, "upper_mark_eV": -2.0}, "In 5s": {"electrons_per_atom": 1.2, "centre_eV": -5.46, "lower_mark_eV": -8.0, "upper_mark_eV": -1.4}, "In 5p": {"electrons_per_atom": 2.1, "centre_eV": -2.75, "lower_mark_eV": -6.6, "upper_mark_eV": -0.4}}, "states_at_the_fermi_level_per_eV_per_atom": 0.39, "mean_states_per_eV_per_atom_in_ranges_from_the_fermi_level": {"−1.5 to 0 eV": 0.46, "−0.3 to 0 eV": 0.43, "0 to 0.3 eV": 0.41, "0 to 1.5 eV": 0.33}, "shares_at_the_fermi_level_percent": {"In 5p": 55, "Sr 4d": 16, "Pd 4d": 13, "In 5s": 11, "the rest": 5}, "states_at_the_fermi_level_per_eV_per_atom_of_its_element": {"Sr 4d": 0.43, "Pd 4d": 0.18, "In 5s": 0.074, "In 5p": 0.37}}, "structure": {"cell": {"a": 18.586, "b": 4.647, "c": 7.296}, "sites": [["Sr", "4c", 0.1399, 0.25, 0.0266], ["Pd", "4c", 0.2172, 0.25, 0.5385], ["Pd", "4c", 0.4625, 0.25, 0.7522], ["In", "4c", 0.0706, 0.25, 0.4911], ["In", "4c", 0.3067, 0.25, 0.2363], ["In", "4c", 0.3144, 0.25, 0.8317], ["In", "4c", 0.4655, 0.25, 0.3447]], "relaxed_in": "r²SCAN", "starting_structure": "a calculated one from the Alexandria database"}, "ground_state": {"method": "r²SCAN", "program": "our DFT code", "energy_above_hull_meV_per_atom": 28, "magnetic_order": "none"}, "notes_on_the_results": {"notes": ["Within 1.5 eV of the Fermi level the density of states, per eV and atom and averaged over about 0.1 eV, is highest (0.53) at −0.55 eV. Within 1.5 eV of the Fermi level it is lowest (0.24) at the upper end of that range."]}, "run_times": {"this_property": ["Our DFT code, r²SCAN single point with density of states, 2 runs (28 atoms, 120 k-points, 504-point k-mesh for the density of states): 5.5 to 5.6 min each on 16 vCPUs (Intel Xeon).", "Of these, the runs added for the analysis of the shells (methods run: r²SCAN) used 89 vCPU-minutes.", "Of these, the runs added for the analysis of the Fermi level (methods run: r²SCAN) used 87 vCPU-minutes.", "A calculation may also rest on runs that weren't added for it."]}}